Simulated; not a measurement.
{"formula": "Y2MnC4", "space_group": "P-1", "property": "magnetic moments under pressure", "method": {"name": "r²SCAN, from cells of slightly less and more volume with the shape and atoms relaxed, at 0 K", "program": "dft", "known_error": "In our tests of r²SCAN on three strongly magnetic metals, the net moment's fall with pressure was within 12% of the measured one in two of them, but three times too small in YFe₂, and in 29 crystals whose d ln m/d ln V was 1 or more, another meta-GGA found no magnetic order in half, and typically differed by a factor of two in the rest."}, "notes": ["The remaining notes are on the crystal's structure and ground state.", "r²SCAN can give a metal moments that are too large, or that the real one lacks, and can choose the wrong order."], "values": {"log_moment_slope_with_log_volume": 1.89, "hydrostatic_bulk_modulus_GPa": 125}, "structure": {"cell": {"a": 5.108, "b": 6.597, "c": 6.625, "alpha": 70.46, "beta": 67.48, "gamma": 67.85}, "sites": [["Y", "2i", 0.1461, 0.2008, 0.0107], ["Y", "2i", 0.3505, 0.4894, 0.3006], ["Mn", "2i", 0.2482, 0.0041, 0.5009], ["C", "2i", 0.0532, 0.7436, 0.5945], ["C", "2i", 0.1311, 0.5298, 0.714], ["C", "2i", 0.3719, 0.781, 0.9722], ["C", "2i", 0.4129, 0.9071, 0.7598]], "relaxed_in": "r²SCAN", "starting_structure": "a calculated one from the Materials Project"}, "ground_state": {"method": "r²SCAN", "program": "dft", "energy_above_hull_meV_per_atom": 23, "magnetic_order": "antiferromagnetic"}, "notes_on_the_results": {"notes": ["With 2% less and more volume (steps of 0.02 in ln V), and the shape and atoms relaxed, in the same magnetic order, the pressure changes by +2.61 and −2.38 GPa, which is a bulk modulus of 125 GPa. Each 1% of volume changes a by 0.37%, b by 0.35% and c by 0.32%, and the angles too.", "The integral of the spin density's size, which is 0.45 μB per atom, changes by −3.78% when squeezed and by +3.76% when stretched, so d ln m/d ln V is 1.89.", "The remaining notes are on the crystal's structure and ground state.", "The crystal's relaxation began in space group Ibam with 14 atoms in the primitive cell, and didn't keep that symmetry."]}, "run_times": {"this_property": ["r²SCAN relaxation in a fixed cell, 9 runs (28 atoms, 280 k-points, spin-polarised): from 2.4 min (2 steps) to 6.9 min (8 steps) on 16 vCPUs (AMD EPYC), summing to 43 min."]}}